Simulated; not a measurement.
{"formula": "SrPt", "space_group": "Cmcm", "property": "relaxed structure and formation energy", "method": {"name": "r²SCAN", "program": "our DFT code", "known_error": "On alloys and other crystals with few anions or none in our tests, it missed measured formation enthalpies by 0.05 eV per atom and volumes by 1.5% on average. Its competing phases and elements may have used any of our builds. Put on one zero, their energies agreed within 0.13 meV per atom in nine of ten, but about one magnetic run in fifty ended in another state."}, "notes": ["A learned potential took the relaxation's first steps, and DFT finished it. No distortion of lower symmetry was looked for, except any that an order of spins or orbitals brings, so the crystal may be unstable against one.", "The values with spin–orbit coupling rest on a further run, with no atom moved. All the others leave it out. In our tests on six compounds, our DFT code and VASP differed by 0.01 eV per atom on average in the coupling's effect on the formation energy.", "The hull is built from a list of measured and predicted phases of these elements, in the same method. Most of those were relaxed by a learned potential and then loosely by DFT, which in a few left the potential's cell as it was.", "In our tests the cohesive energies of 22 transition metals missed by 0.4 eV per atom on average, and a compound carries its elements' errors in proportion.", "The states at the Fermi level are averaged over about 0.1 eV.", "The formation energy is relative to fcc Sr (ferromagnetic in r²SCAN, unlike the real metal; the moments lower that metal by about 8 meV per Sr atom) and fcc Pt."], "caution": "Some of these results are doubtful; see the notes after them.", "values": {"formation_energy_eV_per_atom": -0.868, "energy_above_hull_meV_per_atom": 34, "cohesive_energy_eV_per_atom": 4.61, "band_gap_eV": 0.0, "states_at_fermi_level_per_eV_per_atom": 0.14, "unenhanced_sommerfeld_coefficient_mJ_per_K2_per_mol_of_atoms": 0.34, "density_g_per_cm3": 8.88, "volume_Å3_per_atom": 26.42, "magnetic_order": "none", "formation_energy_with_spin_orbit_eV_per_atom": -0.811, "band_gap_with_spin_orbit_eV": 0.0, "states_at_fermi_level_with_spin_orbit_per_eV_per_atom": 0.14, "dimensions_of_bonding": 3, "is_polar": false, "nearest_neighbours_Å": {"Pt–Pt": 2.74, "Sr–Pt": 3.17}, "neighbours": {"Sr": "7 Pt (2 at 3.17, 4 at 3.18 and 1 at 3.19 Å) and 6 Sr (2 at 3.85 and 4 at 3.92 Å)", "Pt": "2 Pt at 2.74 Å (110° apart) and 7 Sr (2 at 3.17, 4 at 3.18 and 1 at 3.19 Å)"}, "lowest_mixture_of_other_formulas": [{"formula": "Sr5Pt4", "space_group": "Pnma", "share_of_atoms": 0.643, "formation_energy_eV_per_atom": -0.85, "structure_is_from": "the Materials Project"}, {"formula": "Sr2Pt3", "space_group": "Cmce", "share_of_atoms": 0.357, "formation_energy_eV_per_atom": -0.945, "structure_is_from": "OQMD"}], "energy_above_that_mixture_meV_per_atom": 15}, "structure": {"cell": {"a": 4.241, "b": 11.098, "c": 4.492}, "sites": [["Sr", "4c", 0, 0.1411, 0.25], ["Pt", "4c", 0, 0.429, 0.25]], "relaxed_in": "r²SCAN", "before_relaxation": {"source": "a calculated one from the Alexandria database", "space_group": "Cmcm", "cell": {"a": 4.273, "b": 11.185, "c": 4.512}, "sites": [["Sr", "4c", 0, 0.1411, 0.25], ["Pt", "4c", 0, 0.4283, 0.25]]}}, "notes_on_the_results": {"notes": ["The crystal lies 34 meV per atom above another structure of this formula, one built by analogy with a form of BaPt, in space group P6_3/mmc. That structure has a formation energy of −0.902 eV per atom and 27.4 Å³ per atom, and is listed with 4 atoms in its primitive cell. On its own mesh of k-points, that structure's gap is zero in r²SCAN.", "The relaxed crystal is itself among the listed phases, one built by analogy with a form of SrPd.", "No lower state came from starting with parallel spins.", "It has no gap, as the valence and conduction bands overlap, by at least 0.31 eV.", "With spin–orbit coupling it has no gap, as the valence and conduction bands overlap by at least 0.23 eV. Without it there is none, as they overlap by at least 0.31 eV. The two overlaps come from different k-points, so a change in them needn't all be the coupling's."]}, "run_times": {"relaxation_and_ground_state": ["The learned potential PET-MAD, first guess at the structure, which DFT may not use (4 atoms): 10 s on 4 vCPUs (Intel Xeon).", "Our DFT code, r²SCAN single point, 4 runs (4 atoms): from 12 s (96 k-points, spin-polarised) to 18 s (320 k-points, spin-polarised, light settings) on 4 vCPUs (Intel Xeon), summing to 55 s.", "Our DFT code, r²SCAN relaxation (4 atoms, 420 k-points, 6 steps): 26 s on 4 vCPUs (Intel Xeon).", "Our DFT code, r²SCAN relaxation (4 atoms, 1,944 k-points, 5 steps): 11 s on 16 vCPUs (AMD EPYC).", "Our DFT code, r²SCAN single point with band energies, 3 runs (4 atoms, 400 k-points): from 11 s (bands at 25 k-points) to 32 s (bands at 351 k-points) on 4 vCPUs (Intel Xeon), summing to 60 s.", "Our DFT code, r²SCAN single point with band energies (4 atoms, 400 k-points, bands at 1,108 k-points): 10 s on 16 vCPUs (Intel Xeon).", "Our DFT code, r²SCAN single point with density of states (4 atoms, 1,755 k-points): 9 s on 16 vCPUs (AMD EPYC).", "Our DFT code, r²SCAN+SOC single point with density of states (4 atoms, 1,755 k-points): 22 s on 16 vCPUs (AMD EPYC).", "Our DFT code, r²SCAN+SOC single point with band energies (4 atoms, 1,755 k-points, bands at 14 k-points): 15 s on 16 vCPUs (AMD EPYC).", "Together these used 28 vCPU-minutes."]}}